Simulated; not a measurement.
{"formula": "CsSbSe2", "space_group": "P2_1/c", "property": "the gap in a hybrid that is tuned to an exact condition in this crystal", "method": {"name": "an optimally tuned hybrid, starting from the crystal as relaxed in r²SCAN+rVV10", "program": "Our DFT code; Quantum ESPRESSO 7.5 and the patched development version 8.0dev_s227 for the tuning; Wannier90 4.0.3", "run_in": "an optimally tuned hybrid with spin–orbit coupling", "in_general": "It is a PBE-based variant of Wing et al.'s hybrid (arXiv:2012.03278). Exact exchange has a share 1/ε∞ at long range. At short range it is tuned until removing an electron from a valence Wannier function costs its level's depth. Elements beyond Ni bring spin–orbit coupling. On 16 simple solids' measured cells, ours missed measured gaps by 0.13 eV on average, 0.4 at worst, allowing for omitted zero-point motion. Quantum ESPRESSO gives the energies, Wannier90 the function, pydefect the images' term and our DFT code the bands. Our own scripts find the share and the function's level and spread, and take spin–orbit coupling and off-mesh edges from a simpler hybrid.", "caveats": ["With r²SCAN's permittivity in place of a hybrid's, this version's gaps lay 0.1 eV under the published method's on average in 16 solids, and 0.3 eV under at most."]}, "notes": ["The crystal as relaxed in r²SCAN+rVV10 was calculated, with no atom moved, in a hybrid based on PBE whose share of exact exchange changes smoothly with the distance between electrons, from one value to another, and is half-way at 1.3 Å. That distance, set by a range parameter of 0.2 per bohr, is held fixed. Quantum ESPRESSO and Wannier90 tuned the share, and our DFT code gave the bands.", "The share at short range was tuned on a Wannier function of the topmost isolated valence bands (6 per formula unit), the one whose mean level was highest in a first trial. Its centre is at Se, and its spread is 2.82 Å²."], "caution": "Some of these results are doubtful; see the notes after them.", "structure": {"cell": {"a": 7.569, "b": 10.193, "c": 7.477, "beta": 102.74}, "sites": [["Cs", "4e", 0.1655, 0.5614, 0.2881], ["Sb", "4e", 0.4096, 0.1692, 0.369], ["Se", "4e", 0.1725, 0.2477, 0.5453], ["Se", "4e", 0.3233, 0.5699, 0.7964]], "relaxed_in": "r²SCAN+rVV10", "starting_structure": "a measured one from the Crystallography Open Database"}, "values": {"band_gap_by_the_optimally_tuned_hybrid_in_eV": 2.26, "excess_of_the_least_direct_gap_over_the_band_gap_by_the_optimally_tuned_hybrid_in_eV": 0.26, "tuned_share_of_exact_exchange_at_short_range_in_%": 29, "spread_of_the_Wannier_function_that_it's_tuned_on_in_Å²": 2.82}, "notes_on_the_results": {"notes": ["At long range the share is 16.0%, the inverse of the electronic permittivity, which by perturbation theory in r²SCAN is 6.24, the mean of the principal values 4.61, 6.64 and 7.47. One share is a rough description of screening that differs so much by direction.", "In exact theory, taking an electron out of the highest filled level costs just that level's depth. A solid's bands are too spread out to show whether a hybrid obeys this, so it is asked of the function. In a cell of 48 atoms, with 0.28 eV added for the hole's periodic images, taking the electron out cost 0.05 eV more than the depth at a share of 26%, and 0.02 eV less than the depth at a share of 30%. A straight line through those gives the tuned share, 29.0%. An error of a tenth in the images' term would move that by 1.6 points.", "Band gap in the tuned hybrid, with spin–orbit coupling: 2.26 eV, indirect, from a point near k = (0.01, 0, 0.37) to the zone-boundary point k = (0.5, 0, 0). The least direct gap is 2.52 eV, at the zone-boundary point k = (0.5, 0, 0). Without the coupling the band gap is 2.29 eV. The change that the coupling makes was found on a coarser k-mesh. Here k is in the reciprocal axes of the conventional cell."]}, "run_times": {"this_calculation": ["Our DFT code, r²SCAN DFPT permittivity and Born charges with their ground state (16 atoms, 36 k-points, further k-points of its own for the field's response): 2.0 min on 16 vCPUs (Intel Xeon).", "pydefect, image-charge correction: 3 s on 4 vCPUs (AMD EPYC).", "Our DFT code, PBE-based global hybrid single point with band energies (16 atoms, 20 k-points, bands at 7 k-points): 9.3 min on 32 vCPUs (AMD EPYC).", "Our DFT code, PBE-based global hybrid single point with band energies (16 atoms, 8 k-points, bands at 5 k-points): 4.1 min on 16 vCPUs (Intel Xeon).", "Our DFT code, range-separated hybrid single point (16 atoms, 20 k-points): 2.5 min on 32 vCPUs (Intel Xeon).", "Our DFT code, range-separated hybrid single point (16 atoms, 8 k-points): 57 s on 16 vCPUs (AMD EPYC).", "Our DFT code, r²SCAN+SOC single point with band energies (16 atoms, 12 k-points, with a search for the band edges over many further k-points): 22 s on 16 vCPUs (Intel Xeon).", "Our DFT code, PBE-based global hybrid+SOC single point with band energies (16 atoms, 8 k-points, bands at 1 k-point): 20 min on 32 vCPUs (Intel Xeon)."]}}